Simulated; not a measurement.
{"series": "N2O* → NO* + N*, on the clean faces of conductors", "what_changes": "the face", "about": "These values are gathered from the members' own records, and the series may have further members that aren't given here. A pair of members is compared in the methods that have both. The methods disagree on it if two put it in opposite orders, each by more than any stated margin, and it's otherwise too close to tell if one is within that margin. Signs are counted likewise. A percentage is null where the mean size is within the margin. Agreement between methods doesn't show that they're right.", "quantities": [{"quantity": "the reaction's energy, in eV", "methods_and_checks": ["Plane-wave PAW DFT. rev-vdW-DF2 made the structures and vibrations, from starts that learned potentials proposed, and r²SCAN+rVV10, optB88-vdW and RPBE are single points on those structures. optB88-vdW is close kin to rev-vdW-DF2, so their agreement shows little, and RPBE has no dispersion, so it binds large fragments too weakly. A star marks what is adsorbed. Each fragment is alone in its cell on a clean face, where a film that grows is crowded and rough. Energies are electronic, with no zero-point energy unless they say so. Against 9 binding energies of H, O and small molecules on Ru, Rh and Ir, derived from measurements, the mean absolute error was 0.33 eV (29% of the mean size) in rev-vdW-DF2, 0.49 (43%) in r²SCAN+rVV10, 0.33 (29%) in optB88-vdW and 0.29 (25%) in RPBE. In rev-vdW-DF2, all of them were too strong. RPBE's error is mostly that of NH₃ and two alkanes, which it binds too weakly or not at all. In rev-vdW-DF2, 7 differences between them of over 0.2 eV (0.61 on average) were 25% off, and 100% had the right sign. So rev-vdW-DF2 missed our pass mark (0.2 eV and 25%, with differences under 50% off and 85% right in sign). Trends between faces are barely tested. No measured case had a halogen, a precursor or a large ligand, or was on Mo or a compound."], "members": [{"member": "Co(0001)", "rev-vdW-DF2": -1.77, "r²SCAN+rVV10": -1.06, "optB88-vdW": -1.74, "RPBE": -1.63}, {"member": "Cu(111)", "rev-vdW-DF2": 0.86, "r²SCAN+rVV10": 0.58, "optB88-vdW": 0.89, "RPBE": 1.51}, {"member": "Ir(111)", "rev-vdW-DF2": -1.36, "r²SCAN+rVV10": -1.42, "optB88-vdW": -1.24, "RPBE": -1.17}, {"member": "Ni(111)", "rev-vdW-DF2": -1.65, "r²SCAN+rVV10": -1.28, "optB88-vdW": -1.63, "RPBE": -1.65}, {"member": "Pt(111)", "rev-vdW-DF2": -1.04, "r²SCAN+rVV10": -1.32, "optB88-vdW": -0.93, "RPBE": -0.47}, {"member": "Rh(111)", "rev-vdW-DF2": -1.91, "r²SCAN+rVV10": -2.05, "optB88-vdW": -1.86, "RPBE": -1.74}, {"member": "Ru(0001)", "rev-vdW-DF2": -2.16, "r²SCAN+rVV10": -2.24, "optB88-vdW": -2.15, "RPBE": -2.19}, {"member": "W(110)", "rev-vdW-DF2": -4.33, "r²SCAN+rVV10": -4.78, "optB88-vdW": -4.34, "RPBE": -3.73}], "agreement": {"margin": 0.05, "all methods but RPBE": {"on_each_member's_sign": {"agree": 8, "disagree": 0}, "on_each_pair's_order": {"agree": 23, "disagree": 4, "too_close_to_tell": 1}}, "all methods": {"on_each_member's_sign": {"agree": 8, "disagree": 0}, "on_each_pair's_order": {"agree": 23, "disagree": 4, "too_close_to_tell": 1}}, "r²SCAN+rVV10 against rev-vdW-DF2": {"on_each_member's_sign": {"agree": 8, "disagree": 0}, "on_each_pair's_order": {"agree": 23, "disagree": 4, "too_close_to_tell": 1}, "mean_difference": -0.0263, "mean_absolute_difference_as_percent_of_the_mean_size": 15.7, "mean_absolute_difference_in_changes_between_members_as_percent_of_their_mean_size": 27.7}, "optB88-vdW against rev-vdW-DF2": {"on_each_member's_sign": {"agree": 8, "disagree": 0}, "on_each_pair's_order": {"agree": 28, "disagree": 0}, "mean_difference": 0.045, "mean_absolute_difference_as_percent_of_the_mean_size": 2.5, "mean_absolute_difference_in_changes_between_members_as_percent_of_their_mean_size": 3.4}, "RPBE against rev-vdW-DF2": {"on_each_member's_sign": {"agree": 8, "disagree": 0}, "on_each_pair's_order": {"agree": 27, "disagree": 0, "too_close_to_tell": 1}, "mean_difference": 0.286, "mean_absolute_difference_as_percent_of_the_mean_size": 15.6, "mean_absolute_difference_in_changes_between_members_as_percent_of_their_mean_size": 20.8}}}, {"quantity": "the barrier, as the rise from the reactants to the highest of them, the top and the products, in eV", "methods_and_checks": ["Plane-wave PAW DFT. rev-vdW-DF2 made the structures and vibrations, from starts that learned potentials proposed, and r²SCAN+rVV10, optB88-vdW and RPBE are single points on those structures. optB88-vdW is close kin to rev-vdW-DF2, so their agreement shows little, and RPBE has no dispersion, so it binds large fragments too weakly. A star marks what is adsorbed. Each fragment is alone in its cell on a clean face, where a film that grows is crowded and rough. Energies are electronic, with no zero-point energy unless they say so. Against 15 barriers of small molecules on Ru, Rh, Ir and NiAl, derived from measurements (three are those of functionals that match molecular beams, one of them RPBE), the mean absolute error was 0.41 eV (46% of the mean size) in rev-vdW-DF2, 0.50 (55%) in r²SCAN+rVV10, 0.35 (39%) in optB88-vdW and 0.16 (18%) in RPBE. On average rev-vdW-DF2 put the 7 from the gas 0.56 eV (77%) too low, the 5 splittings on the surface 0.29 eV (31%) too low and the 3 recombinations 0.28 eV (22%) too high. In rev-vdW-DF2, 29 differences between them of over 0.2 eV (0.87 on average) were 58% off, and 86% had the right sign. So rev-vdW-DF2 missed our pass mark (0.2 eV and 25%, with differences under 50% off and 85% right in sign). RPBE met it. Trends between faces are barely tested. No measured case had a halogen, a precursor or a large ligand, or was on Mo or a silicide."]}]}